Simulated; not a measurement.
{"formula": "Zr2Zn2Ga", "space_group": "Cmmm", "property": "relaxed structure and formation energy", "method": {"name": "r²SCAN", "program": "dft", "known_error": "On alloys and other crystals with few anions or none in our tests, it missed measured formation enthalpies by 0.05 eV per atom and volumes by 1.5% on average. Its competing phases and elements may have used any of our builds. Put on one zero, their energies agreed within 0.13 meV per atom in nine of ten, but about one magnetic run in fifty ended in another state."}, "notes": ["A learned potential took the relaxation's first steps, and DFT finished it. No distortion of lower symmetry was looked for, except any that an order of spins or orbitals brings, so the crystal may be unstable against one.", "The hull is built from a list of measured and predicted phases of these elements, in the same method. Most of those were relaxed by a learned potential and then loosely by DFT, which in a few left the potential's cell as it was.", "In our tests the cohesive energies of 22 transition metals missed by 0.4 eV per atom on average, and a compound carries its elements' errors in proportion.", "The states at the Fermi level are averaged over about 0.1 eV.", "The formation energy is relative to ω-Zr (lower in r²SCAN than its usual form), hcp Zn and α-Ga.", "Our list of phases has no other structure of this formula, so none was compared."], "structure": {"cell": {"a": 4.218, "b": 13.141, "c": 3.168}, "sites": [["Zr", "4i", 0, 0.1167, 0], ["Zn", "4j", 0, 0.2997, 0.5], ["Ga", "2c", 0.5, 0, 0.5]], "relaxed_in": "r²SCAN", "before_relaxation": {"source": "a calculated one from the Alexandria database", "space_group": "Cmmm", "cell": {"a": 4.265, "b": 13.285, "c": 3.163}, "sites": [["Zr", "4i", 0, 0.1153, 0], ["Zn", "4j", 0, 0.2999, 0.5], ["Ga", "2c", 0.5, 0, 0.5]]}}, "values": {"formation_energy_eV_per_atom": -0.447, "energy_above_hull_meV_per_atom": 67, "cohesive_energy_eV_per_atom": 3.88, "band_gap_eV": 0.0, "states_at_fermi_level_per_eV_per_atom": 0.43, "unenhanced_sommerfeld_coefficient_mJ_per_K2_per_mol_of_atoms": 1.01, "density_g_per_cm3": 7.24, "volume_Å3_per_atom": 17.56, "magnetic_order": "none", "dimensions_of_bonding": 3, "is_polar": false, "nearest_neighbours_Å": {"Zn–Zn": 2.48, "Zn–Ga": 2.63, "Zr–Zn": 2.86}, "neighbours": {"Zr": "6 Zn (4 at 2.86 and 2 at 2.88 Å), 4 Ga at 3.05 Å and 3 Zr (1 at 3.07 and 2 at 3.17 Å)", "Zn": "4 Zn (2 at 2.48 and 2 at 3.17 Å), 1 Ga at 2.63 Å and 6 Zr (4 at 2.86 and 2 at 2.88 Å)", "Ga": "2 Zn at 2.63 Å (180° apart), 8 Zr at 3.05 Å and 2 Ga at 3.17 Å [cuboctahedron]"}, "lowest_mixture_of_other_formulas": [{"formula": "ZrZn2", "space_group": "Fd-3m", "share_of_atoms": 0.6, "formation_energy_eV_per_atom": -0.374, "structure_is_from": "the Materials Project"}, {"formula": "ZrGa", "space_group": "I4_1/amd", "share_of_atoms": 0.4, "formation_energy_eV_per_atom": -0.724, "structure_is_from": "the Materials Project"}], "energy_above_that_mixture_meV_per_atom": 67}, "notes_on_the_results": {"notes": ["No lower state came from starting with parallel spins."]}, "run_times": {"relaxation_and_ground_state": ["The learned potential PET-MAD, first guess at the structure, which DFT may not use (5 atoms): 18 s on 4 vCPUs (AMD EPYC).", "r²SCAN single point, 5 runs (5 atoms): from 6 s (384 k-points, light settings) to 13 s (960 k-points) on 4 vCPUs (AMD EPYC), summing to 47 s.", "r²SCAN relaxation (5 atoms, 432 k-points, 4 steps): 13 s on 4 vCPUs (AMD EPYC).", "r²SCAN single point with band energies (5 atoms, 480 k-points, bands at 390 k-points): 14 s on 4 vCPUs (AMD EPYC).", "Together these used 6.1 vCPU-minutes."]}}